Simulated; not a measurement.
{"material": "amorphous Sc₀.₇Ta₀.₃O₁.₈ on Si", "family": "amorphous insulators on silicon, germanium and other cubic channels", "design": {"channel": "Si", "host": "Sc", "guest": "Ta", "share": 0.3, "nitrogen": 0}, "what": "one periodic stack of amorphous Sc₀.₇Ta₀.₃O₁.₈ and Si(001), with two interfaces", "formula": "Sc28Ta12O88Si88", "method": "A stack is periodic, with two abrupt interfaces on Si(001), and has no native oxide, interlayer, hydrogen or fixed charge. The insulator has just enough extra anions to take the electrons of the faces' cut bonds. The insulator was melted and quenched between the faces by the learned potential PET-MAD, with every mass set to 25 u, under restraints that keep the channel whole, its back bonds free of anions, the anions apart and the film unpolarised. Then r²SCAN relaxed it for up to about eight steps at one k-point, with the channel's inner planes held, and lined up the two sides by the potentials at their atoms. The insulator's edges are medians over 6 cells of the glass alone, which PET-MAD quenched and r²SCAN relaxed. They are from PBE0 with 1/ε∞ of exact exchange, in one snapshot of PET-MAD's zero-point and 300 K vibrations. The channel's edges are HSE06's at r²SCAN's lattice, with the valence edge raised as spin–orbit coupling raises r²SCAN's. The code is our DFT code, but for the channel's lattice and spin–orbit shift and the glass's ε∞, which are VASP's.", "check_against_measurements": {"summary": "This method failed its check, against internal photoemission from one group on 12 channels and photoemission from seven groups on silicon. Between channels, a change in the insulator's conduction edge over the channel's valence edge was 0.68 eV off (root mean square), where 0.5 was allowed and predicting no change gives 0.70. A change of insulator was 0.69 eV off for electrons, against 0.64, and 0.87 for holes, against 0.92. Without silica, both were about twice as far off as predicting no change. Against internal photoemission, the conduction edges of insulators other than silica lay 0.5 eV too low on silicon, on average, and 0.5 eV too high on germanium. Barriers for holes were 0.7 eV too high on average, and Al₂O₃'s and HfO₂'s on silicon 0.9 to 2.3 eV too high. Nine of the alloy channels weren't compared, SiGe among them. The channel's gap, which the barrier for electrons subtracts, is unchecked, as are the density, the permittivity and the bonds.", "properties": {}}, "caveats": ["The potential feels no long-range field, and it sets where the ions near the interface end up, and so the interface's dipole. Melting eight pairs again in r²SCAN moved their mean barriers by up to 0.7 eV, and the standard errors leave that out.", "A stack has a gap if r²SCAN gives it over 0.3 eV at its one k-point. The others are averaged in, and the mean is unsound if they are the majority.", "By our own rule, a cell is partly crystallised if its cations' strongest Bragg peak is over half a perfect crystal's. Glassy ones have 0.15 to 0.4 of it, and some lie between.", "The hybrid's gaps of these glasses can miss those of real films by about 2 eV either way. Silica's is 9.9 eV against a measured 8.9 (Afanas'ev and Stesmans, 2000)."], "against_photoemission": "This very pair wasn't compared. In the check's Sc₂O₃ on Si, the insulator's conduction edge over the channel's valence edge is 0.33 eV below one group's measured value, and the barrier for holes is 0.51 eV above what follows from that group's gap of the insulator. This design may miss by another amount.", "this_stack": {"electron_barrier_ev": 1.05, "hole_barrier_ev": 3.679, "r2scan_gap_at_one_k_point_ev": 1.012}, "mean_of_all_stacks": {"electron_barrier_ev": 1.297, "hole_barrier_ev": 3.435, "percent_with_a_gap": 100.0}, "partly_crystallised": false, "strongest_bragg_peak_of_the_cations": 0.242, "mean_atom_of_the_channel_faces": {"bonds_to_insulator_anions": 2.0, "bonds_to_insulator_cations": 0.0, "bonds_along_the_face": 0.0, "share_with_under_four_bonds": 0.0}, "largest_force_left_ev_angstrom": 0.064, "quench_ps": 13.8, "structure_from_learned_potential": {"lattice_angstrom": [[10.88, 0.0, 0.0], [0.0, 10.88, 0.0], [0.0, 0.0, 31.142]], "sites_fractional": [["Si", 0.0144, 0.0266, 0.4443], ["Si", 0.2303, 0.2268, 0.4399], ["Si", 0.9797, 0.4631, 0.4427], ["Si", 0.2856, 0.7623, 0.4453], ["Si", 0.4875, 0.9748, 0.4379], ["Si", 0.7725, 0.262, 0.4309], ["Si", 0.5228, 0.523, 0.4399], ["Si", 0.7255, 0.734, 0.4386], ["Si", 0.1239, 0.3693, 0.3948], ["Si", 0.3769, 0.1224, 0.3967], ["Si", 0.1246, 0.8692, 0.4034], ["Si", 0.3775, 0.6244, 0.3948], ["Si", 0.6234, 0.3767, 0.3945], ["Si", 0.8827, 0.1193, 0.391], ["Si", 0.6221, 0.8685, 0.3909], ["Si", 0.8772, 0.6209, 0.3996], ["Si", 0.0023, 0.2497, 0.3484], ["Si", 0.2466, 0.996, 0.3533], ["Si", 0.0007, 0.7495, 0.3544], ["Si", 0.2489, 0.4989, 0.3515], ["Si", 0.4976, 0.2497, 0.3513], ["Si", 0.749, 0.9976, 0.3494], ["Si", 0.4966, 0.7465, 0.3482], ["Si", 0.7523, 0.5019, 0.3512], ["Si", 0.125, 0.125, 0.3057], ["Si", 0.375, 0.375, 0.3057], ["Si", 0.125, 0.625, 0.3057], ["Si", 0.375, 0.875, 0.3057], ["Si", 0.625, 0.125, 0.3057], ["Si", 0.875, 0.375, 0.3057], ["Si", 0.625, 0.625, 0.3057], ["Si", 0.875, 0.875, 0.3057], ["Si", 0.0, 0.0, 0.262], ["Si", 0.25, 0.25, 0.262], ["Si", 0.0, 0.5, 0.262], ["Si", 0.25, 0.75, 0.262], ["Si", 0.5, 0.0, 0.262], ["Si", 0.75, 0.25, 0.262], ["Si", 0.5, 0.5, 0.262], ["Si", 0.75, 0.75, 0.262], ["Si", 0.125, 0.375, 0.2183], ["Si", 0.375, 0.125, 0.2183], ["Si", 0.125, 0.875, 0.2183], ["Si", 0.375, 0.625, 0.2183], ["Si", 0.625, 0.375, 0.2183], ["Si", 0.875, 0.125, 0.2183], ["Si", 0.625, 0.875, 0.2183], ["Si", 0.875, 0.625, 0.2183], ["Si", 0.0, 0.25, 0.1747], ["Si", 0.25, 0.0, 0.1747], ["Si", 0.0, 0.75, 0.1747], ["Si", 0.25, 0.5, 0.1747], ["Si", 0.5, 0.25, 0.1747], ["Si", 0.75, 0.0, 0.1747], ["Si", 0.5, 0.75, 0.1747], ["Si", 0.75, 0.5, 0.1747], ["Si", 0.125, 0.125, 0.131], ["Si", 0.375, 0.375, 0.131], ["Si", 0.125, 0.625, 0.131], ["Si", 0.375, 0.875, 0.131], ["Si", 0.625, 0.125, 0.131], ["Si", 0.875, 0.375, 0.131], ["Si", 0.625, 0.625, 0.131], ["Si", 0.875, 0.875, 0.131], ["Si", 0.9975, 0.0026, 0.0876], ["Si", 0.254, 0.2521, 0.0871], ["Si", 0.0043, 0.4951, 0.0877], ["Si", 0.2544, 0.7464, 0.088], ["Si", 0.5043, 0.9998, 0.0862], ["Si", 0.753, 0.2448, 0.0836], ["Si", 0.5068, 0.4924, 0.0866], ["Si", 0.7494, 0.7504, 0.0902], ["Si", 0.1313, 0.3774, 0.0421], ["Si", 0.3896, 0.136, 0.0435], ["Si", 0.1299, 0.8774, 0.0481], ["Si", 0.3807, 0.6206, 0.0449], ["Si", 0.6331, 0.3715, 0.0385], ["Si", 0.8783, 0.1189, 0.0376], ["Si", 0.6359, 0.8751, 0.0441], ["Si", 0.8725, 0.622, 0.0499], ["Si", 0.0367, 0.2244, 0.9996], ["Si", 0.2427, 0.0219, 0.0086], ["Si", 0.9862, 0.76, 0.0108], ["Si", 0.2764, 0.4851, 0.9983], ["Si", 0.4859, 0.2754, 0.9912], ["Si", 0.7813, 0.9589, 0.9944], ["Si", 0.5344, 0.7213, 0.0062], ["Si", 0.7471, 0.5209, 0.9995], ["O", 0.9052, 0.5475, 0.6231], ["O", 0.2722, 0.4707, 0.5409], ["O", 0.6562, 0.4104, 0.7901], ["O", 0.2433, 0.9399, 0.6403], ["O", 0.8439, 0.2477, 0.7457], ["O", 0.9203, 0.5614, 0.8263], ["Sc", 0.013, 0.7411, 0.8326], ["O", 0.1368, 0.9342, 0.7286], ["O", 0.6252, 0.0036, 0.7837], ["Sc", 0.0214, 0.7901, 0.728], ["Sc", 0.2759, 0.2605, 0.7943], ["O", 0.3416, 0.6558, 0.7019], ["Sc", 0.4367, 0.2323, 0.7039], ["O", 0.5769, 0.2484, 0.5556], ["O", 0.3539, 0.1051, 0.8207], ["O", 0.0905, 0.4014, 0.5917], ["Sc", 0.2251, 0.3254, 0.6321], ["O", 0.0526, 0.6732, 0.9762], ["O", 0.5601, 0.0079, 0.4812], ["O", 0.6342, 0.6191, 0.9893], ["Sc", 0.9506, 0.0908, 0.7468], ["O", 0.3087, 0.1213, 0.7399], ["O", 0.3749, 0.3757, 0.9888], ["Sc", 0.7842, 0.5533, 0.7824], ["O", 0.154, 0.0213, 0.5532], ["O", 0.6336, 0.5472, 0.6495], ["O", 0.7165, 0.6678, 0.897], ["O", 0.207, 0.7987, 0.9214], ["O", 0.4111, 0.7279, 0.8825], ["Sc", 0.4145, 0.3345, 0.5309], ["O", 0.1289, 0.1605, 0.6278], ["O", 0.9339, 0.9533, 0.6079], ["O", 0.4651, 0.4764, 0.4851], ["O", 0.112, 0.6922, 0.6848], ["O", 0.3936, 0.8774, 0.8045], ["Sc", 0.5908, 0.0867, 0.5924], ["O", 0.5321, 0.5427, 0.7285], ["O", 0.8867, 0.3299, 0.8693], ["O", 0.4379, 0.4581, 0.9029], ["O", 0.7667, 0.8171, 0.4787], ["O", 0.0452, 0.1185, 0.885], ["Ta", 0.7566, 0.9019, 0.8039], ["O", 0.7669, 0.3952, 0.5755], ["Sc", 0.8052, 0.5968, 0.6711], ["Sc", 0.1372, 0.3639, 0.528], ["O", 0.7441, 0.7372, 0.7884], ["O", 0.4274, 0.0254, 0.5821], ["O", 0.5116, 0.6011, 0.8222], ["Sc", 0.1933, 0.0774, 0.6865], ["O", 0.864, 0.3666, 0.4526], ["Ta", 0.1195, 0.6438, 0.9206], ["O", 0.1196, 0.1309, 0.4544], ["Sc", 0.1917, 0.5579, 0.7266], ["O", 0.6618, 0.4289, 0.8802], ["Sc", 0.8445, 0.5237, 0.8942], ["Sc", 0.7396, 0.2124, 0.6893], ["O", 0.0462, 0.4822, 0.9015], ["Sc", 0.7854, 0.8323, 0.9053], ["Ta", 0.8218, 0.9248, 0.6504], ["Sc", 0.9759, 0.0597, 0.5554], ["O", 0.5239, 0.2462, 0.9407], ["O", 0.9429, 0.246, 0.5552], ["Sc", 0.3446, 0.7017, 0.8234], ["O", 0.3202, 0.9629, 0.9694], ["Sc", 0.9996, 0.3559, 0.7148], ["O", 0.4318, 0.3448, 0.8281], ["Ta", 0.528, 0.327, 0.8839], ["O", 0.8329, 0.0474, 0.6927], ["Sc", 0.698, 0.2201, 0.7882], ["Ta", 0.371, 0.855, 0.9246], ["Ta", 0.0349, 0.304, 0.8918], ["Ta", 0.5003, 0.0133, 0.8338], ["Sc", 0.5994, 0.3839, 0.6047], ["O", 0.615, 0.2186, 0.6417], ["O", 0.8781, 0.3161, 0.6581], ["O", 0.3764, 0.8811, 0.45], ["O", 0.1703, 0.6504, 0.8555], ["O", 0.1071, 0.4115, 0.7643], ["O", 0.624, 0.6293, 0.454], ["O", 0.8884, 0.8511, 0.9853], ["O", 0.2736, 0.2826, 0.486], ["O", 0.5849, 0.1689, 0.8464], ["O", 0.376, 0.3535, 0.7484], ["O", 0.8903, 0.887, 0.8526], ["Sc", 0.7582, 0.2492, 0.5331], ["O", 0.3361, 0.1719, 0.6561], ["O", 0.6039, 0.2107, 0.7324], ["O", 0.8167, 0.4863, 0.956], ["O", 0.491, 0.4741, 0.5689], ["O", 0.6565, 0.9005, 0.8559], ["O", 0.2377, 0.5456, 0.9525], ["O", 0.0098, 0.2777, 0.9519], ["O", 0.1443, 0.4255, 0.6812], ["O", 0.4136, 0.4059, 0.6577], ["O", 0.9403, 0.0121, 0.4904], ["O", 0.96, 0.7051, 0.8986], ["Ta", 0.4813, 0.4691, 0.7811], ["O", 0.8475, 0.0886, 0.8114], ["Sc", 0.1106, 0.4969, 0.819], ["O", 0.0609, 0.185, 0.7112], ["Sc", 0.3853, 0.5971, 0.5332], ["O", 0.8519, 0.7776, 0.6815], ["O", 0.3878, 0.6614, 0.6225], ["O", 0.7313, 0.967, 0.946], ["O", 0.6679, 0.9415, 0.629], ["O", 0.294, 0.2453, 0.5734], ["Sc", 0.738, 0.9928, 0.4919], ["Sc", 0.2569, 0.7605, 0.6549], ["Sc", 0.2483, 0.9838, 0.781], ["O", 0.0965, 0.1152, 0.7947], ["O", 0.3046, 0.5512, 0.7869], ["O", 0.1392, 0.117, 0.9904], ["O", 0.4846, 0.7722, 0.9597], ["O", 0.1583, 0.329, 0.8466], ["O", 0.7308, 0.1856, 0.4738], ["O", 0.9159, 0.905, 0.7695], ["Sc", 0.5488, 0.6009, 0.8868], ["O", 0.1248, 0.9006, 0.8301], ["O", 0.7547, 0.069, 0.5518], ["Ta", 0.9225, 0.3854, 0.6051], ["O", 0.4409, 0.9788, 0.8904], ["Ta", 0.4631, 0.5659, 0.6676], ["Ta", 0.2644, 0.073, 0.5946], ["Ta", 0.0059, 0.0296, 0.8371], ["O", 0.0432, 0.4723, 0.4893], ["O", 0.861, 0.5222, 0.7255], ["O", 0.2868, 0.6988, 0.4919], ["O", 0.0847, 0.6768, 0.773]]}, "structure_after_r2scan": {"lattice_angstrom": [[10.88, 0.0, 0.0], [0.0, 10.88, 0.0], [0.0, 0.0, 31.142]], "sites_fractional": [["Si", 0.011, 0.031, 0.4414], ["Si", 0.2274, 0.2301, 0.4378], ["Si", 0.9755, 0.4654, 0.4405], ["Si", 0.2802, 0.7687, 0.4398], ["Si", 0.4853, 0.9784, 0.4358], ["Si", 0.7694, 0.2653, 0.4276], ["Si", 0.5211, 0.5272, 0.4355], ["Si", 0.7226, 0.7377, 0.4367], ["Si", 0.1221, 0.3731, 0.394], ["Si", 0.3757, 0.1263, 0.3959], ["Si", 0.12, 0.8733, 0.4014], ["Si", 0.3751, 0.6281, 0.3923], ["Si", 0.6216, 0.3793, 0.3922], ["Si", 0.8808, 0.1227, 0.3891], ["Si", 0.6213, 0.8723, 0.3898], ["Si", 0.8755, 0.6239, 0.3993], ["Si", 0.0039, 0.2515, 0.3474], ["Si", 0.2465, 0.9978, 0.3525], ["Si", 0.9995, 0.7498, 0.3532], ["Si", 0.2486, 0.4994, 0.3503], ["Si", 0.4971, 0.2499, 0.35], ["Si", 0.749, 0.9982, 0.3484], ["Si", 0.4977, 0.7482, 0.3471], ["Si", 0.7533, 0.5037, 0.3503], ["Si", 0.125, 0.125, 0.3057], ["Si", 0.375, 0.375, 0.3057], ["Si", 0.125, 0.625, 0.3057], ["Si", 0.375, 0.875, 0.3057], ["Si", 0.625, 0.125, 0.3057], ["Si", 0.875, 0.375, 0.3057], ["Si", 0.625, 0.625, 0.3057], ["Si", 0.875, 0.875, 0.3057], ["Si", 0.0, 0.0, 0.262], ["Si", 0.25, 0.25, 0.262], ["Si", 0.0, 0.5, 0.262], ["Si", 0.25, 0.75, 0.262], ["Si", 0.5, 0.0, 0.262], ["Si", 0.75, 0.25, 0.262], ["Si", 0.5, 0.5, 0.262], ["Si", 0.75, 0.75, 0.262], ["Si", 0.125, 0.375, 0.2183], ["Si", 0.375, 0.125, 0.2183], ["Si", 0.125, 0.875, 0.2183], ["Si", 0.375, 0.625, 0.2183], ["Si", 0.625, 0.375, 0.2183], ["Si", 0.875, 0.125, 0.2183], ["Si", 0.625, 0.875, 0.2183], ["Si", 0.875, 0.625, 0.2183], ["Si", 0.0, 0.25, 0.1747], ["Si", 0.25, 0.0, 0.1747], ["Si", 0.0, 0.75, 0.1747], ["Si", 0.25, 0.5, 0.1747], ["Si", 0.5, 0.25, 0.1747], ["Si", 0.75, 0.0, 0.1747], ["Si", 0.5, 0.75, 0.1747], ["Si", 0.75, 0.5, 0.1747], ["Si", 0.125, 0.125, 0.131], ["Si", 0.375, 0.375, 0.131], ["Si", 0.125, 0.625, 0.131], ["Si", 0.375, 0.875, 0.131], ["Si", 0.625, 0.125, 0.131], ["Si", 0.875, 0.375, 0.131], ["Si", 0.625, 0.625, 0.131], ["Si", 0.875, 0.875, 0.131], ["Si", 0.996, 0.0029, 0.0868], ["Si", 0.252, 0.2537, 0.0868], ["Si", 0.0011, 0.4977, 0.0876], ["Si", 0.2521, 0.7482, 0.0875], ["Si", 0.5024, 0.0011, 0.086], ["Si", 0.7506, 0.2461, 0.0833], ["Si", 0.5041, 0.4943, 0.086], ["Si", 0.7472, 0.7519, 0.0899], ["Si", 0.1256, 0.3781, 0.0417], ["Si", 0.3848, 0.135, 0.0427], ["Si", 0.1266, 0.8767, 0.0463], ["Si", 0.3755, 0.6207, 0.0437], ["Si", 0.629, 0.373, 0.0375], ["Si", 0.8728, 0.1185, 0.0365], ["Si", 0.6309, 0.8745, 0.0431], ["Si", 0.8675, 0.6223, 0.0488], ["Si", 0.0304, 0.226, 0.9993], ["Si", 0.2352, 0.0252, 0.0073], ["Si", 0.9796, 0.761, 0.0099], ["Si", 0.2699, 0.4837, 0.9978], ["Si", 0.4789, 0.2769, 0.9917], ["Si", 0.7745, 0.9576, 0.9932], ["Si", 0.5295, 0.7208, 0.0051], ["Si", 0.7408, 0.5234, 0.9981], ["O", 0.8993, 0.5579, 0.6202], ["O", 0.2674, 0.4793, 0.5356], ["O", 0.6462, 0.4128, 0.7905], ["O", 0.239, 0.9573, 0.6378], ["O", 0.8287, 0.2591, 0.7439], ["O", 0.9069, 0.5636, 0.8236], ["Sc", 0.0018, 0.7392, 0.8309], ["O", 0.1602, 0.9181, 0.7219], ["O", 0.6121, 0.0063, 0.7802], ["Sc", 0.0169, 0.7923, 0.7255], ["Sc", 0.2644, 0.2658, 0.7923], ["O", 0.335, 0.6583, 0.7109], ["Sc", 0.4236, 0.246, 0.7032], ["O", 0.5744, 0.266, 0.551], ["O", 0.345, 0.1074, 0.8172], ["O", 0.0867, 0.415, 0.5895], ["Sc", 0.2218, 0.3431, 0.63], ["O", 0.0394, 0.6725, 0.9738], ["O", 0.5551, 0.0103, 0.48], ["O", 0.6278, 0.6205, 0.9853], ["Sc", 0.9273, 0.1009, 0.7444], ["O", 0.2952, 0.1355, 0.7377], ["O", 0.3673, 0.3752, 0.9855], ["Sc", 0.7724, 0.5562, 0.7787], ["O", 0.1481, 0.0423, 0.5507], ["O", 0.6287, 0.5536, 0.6498], ["O", 0.706, 0.669, 0.8928], ["O", 0.1989, 0.7959, 0.9212], ["O", 0.4, 0.7278, 0.8822], ["Sc", 0.4085, 0.3437, 0.5279], ["O", 0.1251, 0.1784, 0.6265], ["O", 0.9261, 0.9716, 0.6062], ["O", 0.4598, 0.478, 0.4802], ["O", 0.1108, 0.6939, 0.6839], ["O", 0.3834, 0.8796, 0.8022], ["Sc", 0.5875, 0.1043, 0.5877], ["O", 0.5376, 0.5518, 0.7319], ["O", 0.8762, 0.3299, 0.8685], ["O", 0.4238, 0.4556, 0.9], ["O", 0.7615, 0.822, 0.4771], ["O", 0.0313, 0.1177, 0.8812], ["Ta", 0.7454, 0.9056, 0.8001], ["O", 0.7644, 0.4078, 0.572], ["Sc", 0.8013, 0.6062, 0.6686], ["Sc", 0.1318, 0.3694, 0.5257], ["O", 0.7367, 0.7427, 0.7824], ["O", 0.422, 0.0455, 0.5786], ["O", 0.5002, 0.6054, 0.8227], ["Sc", 0.1864, 0.0902, 0.6835], ["O", 0.8602, 0.3676, 0.4512], ["Ta", 0.1099, 0.6418, 0.9199], ["O", 0.1177, 0.1331, 0.4515], ["Sc", 0.184, 0.5581, 0.7278], ["O", 0.6509, 0.4284, 0.8807], ["Sc", 0.8334, 0.5241, 0.8923], ["Sc", 0.7276, 0.2282, 0.6858], ["O", 0.0383, 0.4825, 0.897], ["Sc", 0.7795, 0.8307, 0.9031], ["Ta", 0.8119, 0.9368, 0.6469], ["Sc", 0.968, 0.0716, 0.5518], ["O", 0.5186, 0.247, 0.9407], ["O", 0.9407, 0.259, 0.5516], ["Sc", 0.3319, 0.705, 0.8237], ["O", 0.3092, 0.9713, 0.9659], ["Sc", 0.9904, 0.3607, 0.7134], ["O", 0.4243, 0.3449, 0.8259], ["Ta", 0.5193, 0.325, 0.8841], ["O", 0.8146, 0.0608, 0.6893], ["Sc", 0.6834, 0.2268, 0.7862], ["Ta", 0.3613, 0.8572, 0.9244], ["Ta", 0.0238, 0.3011, 0.8911], ["Ta", 0.4899, 0.0139, 0.8315], ["Sc", 0.595, 0.4054, 0.6008], ["O", 0.6105, 0.2364, 0.6368], ["O", 0.8724, 0.326, 0.6553], ["O", 0.375, 0.8831, 0.4468], ["O", 0.1581, 0.6533, 0.8543], ["O", 0.0978, 0.4101, 0.7644], ["O", 0.6203, 0.6328, 0.4518], ["O", 0.8839, 0.8524, 0.9838], ["O", 0.2688, 0.2844, 0.4846], ["O", 0.5735, 0.1701, 0.8446], ["O", 0.3625, 0.3687, 0.7467], ["O", 0.8793, 0.8859, 0.8478], ["Sc", 0.7559, 0.265, 0.5277], ["O", 0.3308, 0.1864, 0.6542], ["O", 0.5912, 0.2211, 0.7297], ["O", 0.8104, 0.4904, 0.954], ["O", 0.483, 0.4916, 0.5654], ["O", 0.6468, 0.9026, 0.8518], ["O", 0.2265, 0.5433, 0.9517], ["O", 0.0014, 0.2795, 0.9511], ["O", 0.1344, 0.4293, 0.681], ["O", 0.4009, 0.4269, 0.6578], ["O", 0.9362, 0.019, 0.4878], ["O", 0.9488, 0.7059, 0.8962], ["Ta", 0.4701, 0.4736, 0.7828], ["O", 0.8334, 0.0908, 0.8084], ["Sc", 0.0989, 0.4945, 0.8203], ["O", 0.0442, 0.1842, 0.7089], ["Sc", 0.3798, 0.6034, 0.5234], ["O", 0.8473, 0.7883, 0.6775], ["O", 0.3995, 0.6992, 0.6358], ["O", 0.7239, 0.9623, 0.9442], ["O", 0.6616, 0.9537, 0.6231], ["O", 0.2898, 0.2624, 0.5724], ["Sc", 0.7331, 0.999, 0.4892], ["Sc", 0.2583, 0.7878, 0.6678], ["Sc", 0.2398, 0.9864, 0.7781], ["O", 0.0839, 0.114, 0.7902], ["O", 0.2911, 0.5494, 0.7906], ["O", 0.134, 0.1212, 0.9881], ["O", 0.4758, 0.7761, 0.9593], ["O", 0.1478, 0.3247, 0.8452], ["O", 0.723, 0.1893, 0.4701], ["O", 0.9089, 0.9148, 0.7643], ["Sc", 0.536, 0.6014, 0.8879], ["O", 0.1136, 0.9008, 0.8253], ["O", 0.7523, 0.0864, 0.5482], ["Ta", 0.9187, 0.3962, 0.6023], ["O", 0.4285, 0.9775, 0.8872], ["Ta", 0.4611, 0.5799, 0.6734], ["Ta", 0.2591, 0.0886, 0.5927], ["Ta", 0.9944, 0.0296, 0.8329], ["O", 0.0379, 0.4766, 0.4873], ["O", 0.8559, 0.5274, 0.7228], ["O", 0.2741, 0.7045, 0.4863], ["O", 0.0725, 0.6777, 0.771]]}, "definitions": "The barrier for holes is the channel's valence edge less the insulator's, and that for electrons is the insulator's conduction edge less the channel's. By our own rule, the glass's valence edge passes over one filled level for every 20 anions, which in oxides usually puts it 0.2 to 0.7 eV under the highest, and with nitrogen can put it further. Its conduction edge passes over up to as many empty levels that are spread over fewer than ten atoms.", "run_times": ["r²SCAN and HSE06 on the channel's crystal in our DFT code (8 atoms): 26 s on 16 vCPUs (Intel Xeon).", "melt, quench and vibrations of the glass with PET-MAD, 6 runs (101 atoms): 3,150 to 4,320 s each on 4 vCPUs (AMD EPYC).", "r²SCAN relaxation of the glass in our DFT code, 6 runs (101 atoms): 267 to 1,305 s each on 16 vCPUs (AMD EPYC, Intel Xeon).", "levels of the glass in our DFT code, once with HSE06 and twice with dielectric-dependent PBE0, 6 runs (101 atoms): 251 to 356 s each on 16 vCPUs (AMD EPYC).", "melt and quench of the insulator on the channel with PET-MAD, 10 runs (216 atoms): 497 to 1,253 s each on 16 vCPUs (AMD EPYC, Intel Xeon).", "r²SCAN relaxation of the stack in our DFT code, 10 runs (216 atoms): 117 to 337 s each on 16 vCPUs (AMD EPYC, Intel Xeon)."]}